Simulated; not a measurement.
{"formula": "Sr2Ca", "space_group": "I4/mmm", "property": "electric field gradients and quadrupole couplings", "method": {"name": "r²SCAN", "program": "dft", "known_error": "In our tests on 74 crystals, 83 quadrupole couplings of various elements lay typically 10% from the measured ones, and within 25% four times in five, though small ones can be far off."}, "notes": ["The gradients are for atoms at rest. Vzz is the tensor's principal value of largest size. A coupling is the size of eQVzz/h, for the isotope's tabulated quadrupole moment Q (Stone, IAEA, INDC(NDS)-0833, 2021)."], "caution": "Some of these results are doubtful; see the notes after them.", "structure": {"cell": {"a": 4.203, "c": 17.659}, "sites": [["Sr", "4e", 0, 0, 0.339], ["Ca", "2a", 0, 0, 0]], "relaxed_in": "r²SCAN", "starting_structure": "a calculated one from the Alexandria database"}, "values": {"sites": {"Sr": {"Vzz_1e21_V_per_m2": -0.51, "asymmetry": 0.0, "isotope": "87Sr", "quadrupole_coupling_size_MHz": 3.77, "highest_NQR_line_MHz": 0.629}, "Ca": {"Vzz_1e21_V_per_m2": 0.18, "asymmetry": 0.0, "Vzz_axis": "along c", "isotope": "43Ca", "quadrupole_coupling_size_MHz": 0.182, "highest_NQR_line_MHz": 0.039}}}, "ground_state": {"method": "r²SCAN", "program": "dft", "energy_above_hull_meV_per_atom": 29, "magnetic_order": "none"}, "notes_on_the_results": {"notes": ["At Ca, a coarser mesh of k-points changes the gradient by 5%.", "At Sr, a coarser mesh of k-points may change the gradient by up to a quarter, or by 0.04 × 10²¹ V/m² where it is small.", "The remaining notes are on the crystal's structure and ground state.", "The crystal's relaxation moved far from the starting structure.", "The crystal's relaxation began in space group Immm with 3 atoms in the primitive cell, and ended within 0.03 Å of the higher symmetry of space group I4/mmm.", "The crystal lies 29 meV per atom above another structure of this formula, one from our own calculations in space group P-3m1."]}, "run_times": {"this_property": ["r²SCAN single point with electric field gradients (3 atoms, 6,561 k-points): 23 s on 16 vCPUs (Intel Xeon).", "r²SCAN single point with electric field gradients (3 atoms, 2,700 k-points): 26 s on 4 vCPUs (Intel Xeon).", "Together these used 7.9 vCPU-minutes."]}}